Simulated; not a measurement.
{"formula": "Sr2Pd3Si5", "space_group": "Ibam", "property": "electric field gradients and quadrupole couplings", "method": {"name": "r²SCAN", "program": "our DFT code", "known_error": "In our tests on 74 crystals, 83 quadrupole couplings of various elements lay typically 10% from the measured ones, and within 25% four times in five, though small ones can be far off."}, "notes": ["The gradients are for atoms at rest. Vzz is the tensor's principal value of largest size. A coupling is the size of eQVzz/h, for the isotope's tabulated quadrupole moment Q (Stone, IAEA, INDC(NDS)-0833, 2021). A site's number counts its element's sites in the structure's order."], "caution": "Some of these results are doubtful; see the notes after them.", "values": {"sites": {"Sr": {"Vzz_1e21_V_per_m2": 2.03, "asymmetry": 0.45, "isotope": "87Sr", "quadrupole_coupling_size_MHz": 15.0, "highest_NQR_line_MHz": 2.46}, "Pd1": {"Vzz_1e21_V_per_m2": -3.26, "asymmetry": 0.68, "Vzz_axis": "along c", "isotope": "105Pd", "quadrupole_coupling_size_MHz": 52.1, "highest_NQR_line_MHz": 14.5}, "Pd2": {"Vzz_1e21_V_per_m2": 3.18, "asymmetry": 0.79, "Vzz_axis": "along c", "isotope": "105Pd", "quadrupole_coupling_size_MHz": 50.7, "highest_NQR_line_MHz": 13.9}, "Si1": {"Vzz_1e21_V_per_m2": 2.71, "asymmetry": 0.8}, "Si2": {"Vzz_1e21_V_per_m2": -3.21, "asymmetry": 0.29}, "Si3": {"Vzz_1e21_V_per_m2": -2.08, "asymmetry": 0.75}}}, "structure": {"cell": {"a": 10.188, "b": 12.058, "c": 5.945}, "sites": [["Sr", "8j", 0.2369, 0.3722, 0], ["Pd", "4a", 0, 0, 0.25], ["Pd", "8j", 0.1116, 0.6353, 0], ["Si", "4b", 0.5, 0, 0.25], ["Si", "8g", 0, 0.2294, 0.25], ["Si", "8j", 0.1428, 0.1159, 0]], "relaxed_in": "r²SCAN", "starting_structure": "a calculated one from the Alexandria database"}, "ground_state": {"method": "r²SCAN", "program": "our DFT code", "energy_above_hull_meV_per_atom": 0, "magnetic_order": "none"}, "notes_on_the_results": {"notes": ["At Pd1, a coarser mesh of k-points changes the gradient by 5%.", "By Löwdin's projections, Pd1's d orbitals hold 9.26 electrons, and dxy + dx²−y² − (dxz + dyz)/2 − dz² is −0.03, with z along the axis of Vzz; Pd2's d orbitals hold 9.22 electrons, and dxy + dx²−y² − (dxz + dyz)/2 − dz² is +0.01, with z along the axis of Vzz. These counts move charge from anions to cations, so they compare only between sites with like neighbours, and to about 0.03 electron. A positive imbalance makes Vzz more positive, but uneven p orbitals, which aren't counted, often outweigh it.", "The gradient at Pd1 and Pd2 is what is left of large parts that cancel. In our repeats of gradients over 0.3 × 10²¹ V/m² that passed our other checks, our DFT code's and VASP's sizes differed by over a quarter at 3 of 36 sites of Pd and 12 of 55 of Pt.", "At Sr, Si1, Si2 and Si3, a coarser mesh of k-points may change the gradient by up to a quarter, or by 0.04 × 10²¹ V/m² where it is small.", "Where the asymmetry is near 1, Vzz's sign and axis say little."]}, "run_times": {"this_property": ["Our DFT code, r²SCAN single point with electric field gradients, 2 runs (20 atoms): 13 s (288 k-points) and 26 s (540 k-points) on 16 vCPUs (AMD EPYC).", "Our DFT code, r²SCAN single point (20 atoms, 288 k-points): 23 s on 16 vCPUs (AMD EPYC).", "Together these used 17 vCPU-minutes."]}}